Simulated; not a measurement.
{"formula": "CrSnSe4", "space_group": "C2/m", "property": "Bader charges", "method": {"name": "r²SCAN+rVV10, with Bader's analysis of the density", "program": "our DFT code", "known_error": "In our tests on over 100 crystals, our DFT code's and VASP's mean charges of an element differed by 0.01 e in the median, and by about 0.3 e at most, in perchlorates, where our DFT code's match a calculation with all the electrons."}, "notes": ["A Bader charge is not an oxidation state: in a salt it's usually smaller, and in an alloy it also counts how the atoms share the space.", "Our own script averages the atoms' charges, and gives any maximum of the density on a bond between two like atoms of a non-metal or metalloid to those atoms.", "Electrons between the atoms, as in an electride, count as an atom's unless the density has a maximum there.", "The values leave out spin–orbit coupling.", "The remaining notes are on the crystal's structure and ground state.", "Without a U, r²SCAN+rVV10 can turn an insulating sulfide or selenide with moments into a metal, as r²SCAN did GaV₄S₈ in our tests, though most such metals had no gap in HSE06 either.", "r²SCAN+rVV10 can give a metal moments that are too large, or that the real one lacks, and can choose the wrong order."], "values": {"mean_charges_e": {"Cr": 1.24, "Sn": 1.32, "Se": -0.64}, "mean_basin_volumes_Å3": {"Cr": 10.5, "Sn": 16.6, "Se": 28.3}}, "structure": {"cell": {"a": 11.933, "b": 3.651, "c": 6.566, "beta": 101.39}, "sites": [["Cr", "2a", 0, 0, 0], ["Sn", "2d", 0, 0.5, 0.5], ["Se", "4i", 0.13, 0, 0.3519], ["Se", "4i", 0.3775, 0, 0.1107]], "relaxed_in": "r²SCAN+rVV10", "starting_structure": "a calculated one from the Alexandria database"}, "ground_state": {"method": "r²SCAN+rVV10", "program": "our DFT code", "energy_above_hull_meV_per_atom": 64, "magnetic_order": "antiferromagnetic"}, "run_times": {"this_property": ["Our DFT code, r²SCAN+rVV10 single point with Bader charges (12 atoms, 405 k-points, spin-polarised): 80 s on 16 vCPUs (AMD EPYC)."]}}